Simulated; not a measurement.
{"material": "amorphous Al₃₅Si₂₈B₁₉Zr₁₈ oxynitride with 45% N", "family": "silicate glasses and oxynitrides", "design": {"base": "Al", "second": "Si", "second_percent": 28, "third": "Zr", "third_percent": 18, "fourth": "B", "fourth_percent": 19, "nitrogen": 45}, "nominal_atomic_percent": {"Al": 14.51, "B": 7.88, "N": 26.35, "O": 32.2, "Si": 11.61, "Zr": 7.46}, "method": "One cell of this glass, which learned potentials quenched from the melt and DFT then relaxed. One cell's values scatter about the glass's. Springs kept the hot anions from pairing. So fast a quench leaves more disorder than a real glass has, and the composition may really crystallise or unmix. VASP then calculated the cells in r²SCAN+rVV10 at one k-point, without spin. A cell counts as relaxed if no force is over 0.15 eV/Å. A learned potential proposes how the ions follow a strain or a field, and directions in which it slides are pinned. That can leave one cell's modulus a fifth too high. The moduli are Voigt's averages, an upper bound. Neighbours are counted within 1.32 times the cation's usual distance to its three nearest anions, and their means are over the cations. The mean bond length averages each kind of bond's median. The formation energy is from the elements' crystals and molecules, whose runs had their own cutoff and k-meshes, with no correction. The electrons' responses are plain r²SCAN's. The spectrum is of independent electrons on a finer mesh, with the empty bands raised by HSE06's shift. Tauc's line is fitted where α is 30,000 to 200,000 per cm, and no gap is given where it ends well below the cells' lowest transitions. The index is at 633 nm, from ε∞ in a finite field, with that spectrum's dispersion.", "check_against_measurements": {"summary": "Against measurements on dense films and bulk glasses of oxides and oxynitrides, this method's mean error, and its root-mean-square error in a change, were: density 1% low and 5% (45 cases); Young's modulus 18% low and 21% (29 cases); index 1% high and 3% (34 cases); dielectric constant κ 3% low and 37% (76 cases); Tauc gap 13% low and 23% (31 cases, and 1 with no value). Over amorphous materials of all sorts, they were 1% high and 2% for 50 bond lengths, and 1% high and 13% for 53 coordination numbers. No formation energy or thermal conductivity was compared.", "properties": {"density": {"bar": "met", "least_change_taken_as_resolved": "12%"}, "Young's modulus": {"bar": "missed, with an error in a change of 21% (23% among films), against a bar of 11% and 64% for predicting no change", "least_change_taken_as_resolved": "26%"}, "refractive index": {"bar": "missed, with an error in a change of 4.1% among films, against a bar of 3.5% and 19% for predicting no change", "least_change_taken_as_resolved": "7%"}, "dielectric constant κ": {"bar": "missed, with an error in a change of 37% (45% among films), against a bar of 15% and 90% for predicting no change", "least_change_taken_as_resolved": "45%"}, "Tauc gap": {"bar": "missed, with an error in a change of 23%, against a bar of 9% and 39% for predicting no change", "least_change_taken_as_resolved": "26%"}, "mean bond length": {"bar": "missed, with an error in a change of 2.7% among films, against a bar of 2% and 22% for predicting no change", "least_change_taken_as_resolved": "4%"}, "mean coordination number": {"bar": "missed, with an error in a change of 13% (15% among films), against a bar of 10% and 69% for predicting no change", "least_change_taken_as_resolved": "17%"}}}, "caution": "Some of these results are doubtful; see the notes after them.", "atoms_in_the_cell": {"Al": 14, "B": 8, "N": 26, "O": 32, "Si": 11, "Zr": 8}, "density_g_per_cm3": 3.537, "youngs_modulus_gpa": 141.079, "mean_coordination": 4.39, "mean_bond_length_angstrom": 1.85, "formation_energy_ev_per_atom": -2.238, "bulk_modulus_gpa": 108.847, "shear_modulus_gpa": 54.938, "failures": [], "structure_from_the_learned_potential": {"cubic_cell_side_angstrom": 10.421, "positions_angstrom": {"Al": [[9.957, 9.831, 1.076], [2.053, 1.368, 9.904], [8.842, 5.199, 9.635], [6.827, 1.003, 7.786], [5.464, 5.807, 10.022], [1.259, 6.115, 8.235], [1.492, 2.14, 6.775], [8.377, 0.647, 3.24], [6.698, 1.707, 5.014], [5.05, 7.792, 1.895], [2.64, 9.254, 2.606], [6.858, 5.371, 1.783], [3.485, 6.666, 4.318], [1.603, 4.998, 5.895]], "B": [[3.891, 4.946, 1.745], [8.472, 3.049, 9.227], [2.873, 0.721, 4.528], [9.49, 5.728, 2.696], [10.031, 0.548, 5.745], [9.77, 7.497, 9.55], [1.526, 1.144, 2.319], [9.716, 9.124, 4.001]], "N": [[4.168, 3.664, 2.465], [2.649, 1.479, 3.296], [2.487, 5.147, 1.677], [9.286, 3.516, 10.369], [5.782, 7.936, 6.444], [2.184, 2.538, 8.519], [10.381, 6.208, 9.467], [6.476, 0.42, 3.666], [5.253, 7.432, 9.162], [8.828, 1.249, 1.528], [2.866, 1.247, 5.858], [0.944, 2.39, 1.8], [8.282, 4.107, 8.271], [9.653, 0.02, 4.566], [4.204, 9.411, 1.631], [7.949, 4.634, 5.396], [0.081, 8.748, 9.912], [8.174, 6.32, 2.749], [2.589, 5.033, 7.454], [7.867, 1.722, 9.192], [5.087, 2.595, 4.66], [9.112, 9.108, 2.643], [1.196, 10.234, 1.987], [4.988, 5.917, 1.452], [6.806, 3.935, 2.93], [10.402, 1.106, 6.878]], "O": [[5.866, 10.202, 8.725], [8.343, 9.877, 10.283], [10.1, 7.989, 4.673], [4.359, 4.636, 9.269], [2.312, 5.31, 4.344], [0.129, 6.38, 2.137], [3.6, 1.452, 0.436], [5.529, 0.669, 6.258], [3.245, 7.286, 5.912], [1.165, 3.362, 5.473], [7.177, 5.393, 0.054], [8.372, 7.239, 6.57], [6.125, 5.277, 7.037], [7.076, 2.445, 6.656], [9.62, 4.421, 3.186], [7.213, 8.248, 4.211], [6.117, 0.95, 0.81], [5.019, 5.433, 4.499], [8.416, 7.519, 9.271], [4.504, 2.921, 7.345], [10.38, 8.769, 7.245], [2.501, 9.946, 9.538], [2.33, 7.534, 3.092], [2.139, 7.703, 0.705], [6.717, 8.151, 1.56], [2.32, 7.509, 8.552], [8.299, 2.233, 4.252], [3.34, 9.854, 4.266], [0.462, 6.26, 6.532], [0.241, 1.095, 10.058], [4.8, 7.736, 3.666], [7.936, 10.064, 7.361]], "Si": [[8.225, 3.846, 3.94], [7.669, 0.895, 0.269], [3.374, 3.738, 8.286], [5.288, 4.011, 3.741], [9.924, 7.594, 6.267], [1.761, 8.473, 9.739], [4.376, 1.919, 6.094], [7.839, 7.995, 2.687], [1.709, 6.611, 1.843], [10.012, 2.275, 0.773], [7.347, 4.1, 6.907]], "Zr": [[6.874, 8.339, 8.203], [6.896, 6.469, 5.325], [4.814, 1.461, 2.435], [5.451, 9.257, 4.851], [9.626, 10.257, 8.463], [2.017, 3.588, 3.174], [4.27, 6.628, 7.456], [4.518, 10.176, 10.223]]}}, "structure_relaxed_by_dft": {"cubic_cell_side_angstrom": 10.376, "positions_angstrom": {"Al": [[9.892, 9.792, 1.052], [2.0, 1.436, 9.926], [8.768, 5.26, 9.581], [6.803, 0.989, 7.735], [5.408, 5.761, 10.002], [1.31, 6.082, 8.21], [1.487, 2.146, 6.755], [8.326, 0.597, 3.207], [6.667, 1.682, 4.981], [5.026, 7.768, 1.86], [2.62, 9.21, 2.553], [6.802, 5.327, 1.787], [3.491, 6.666, 4.294], [1.619, 4.984, 5.864]], "B": [[3.846, 4.907, 1.729], [8.426, 3.067, 9.195], [2.831, 0.735, 4.51], [9.45, 5.702, 2.683], [9.986, 0.568, 5.696], [9.767, 7.413, 9.554], [1.498, 1.141, 2.287], [9.708, 9.069, 3.966]], "N": [[4.114, 3.643, 2.475], [2.559, 1.501, 3.302], [2.443, 5.109, 1.623], [9.206, 3.543, 10.348], [5.808, 7.901, 6.474], [2.153, 2.552, 8.497], [0.049, 6.155, 9.467], [6.434, 0.394, 3.635], [5.238, 7.405, 9.158], [8.784, 1.184, 1.481], [2.847, 1.213, 5.858], [0.96, 2.383, 1.7], [8.274, 4.114, 8.228], [9.635, 0.015, 4.521], [4.187, 9.39, 1.592], [7.945, 4.604, 5.374], [0.06, 8.708, 9.869], [8.133, 6.273, 2.751], [2.637, 5.02, 7.405], [7.831, 1.728, 9.139], [5.046, 2.561, 4.65], [9.074, 9.052, 2.621], [1.174, 10.184, 1.957], [4.94, 5.891, 1.468], [6.769, 3.893, 2.93], [10.334, 1.146, 6.832]], "O": [[5.848, 10.156, 8.695], [8.228, 9.781, 10.162], [10.071, 7.93, 4.652], [4.326, 4.552, 9.317], [2.332, 5.309, 4.326], [0.125, 6.377, 2.141], [3.562, 1.486, 0.474], [5.512, 0.643, 6.239], [3.27, 7.374, 5.861], [1.18, 3.355, 5.432], [7.095, 5.317, 0.066], [8.374, 7.185, 6.582], [6.102, 5.241, 7.011], [7.055, 2.429, 6.615], [9.598, 4.382, 3.162], [7.195, 8.205, 4.216], [6.064, 0.977, 0.797], [5.008, 5.417, 4.493], [8.388, 7.284, 9.323], [4.498, 2.87, 7.358], [10.366, 8.748, 7.22], [2.454, 9.957, 9.491], [2.336, 7.501, 3.062], [2.138, 7.701, 0.692], [6.695, 8.106, 1.546], [2.336, 7.515, 8.496], [8.268, 2.196, 4.216], [3.391, 9.865, 4.183], [0.502, 6.234, 6.526], [0.194, 1.103, 9.974], [4.798, 7.713, 3.626], [7.908, 10.01, 7.302]], "Si": [[8.196, 3.809, 3.921], [7.605, 0.868, 0.23], [3.372, 3.718, 8.274], [5.244, 3.983, 3.735], [9.916, 7.561, 6.251], [1.747, 8.469, 9.681], [4.353, 1.888, 6.088], [7.803, 7.949, 2.683], [1.699, 6.583, 1.808], [9.931, 2.281, 0.752], [7.33, 4.077, 6.876]], "Zr": [[6.891, 8.295, 8.252], [6.905, 6.436, 5.322], [4.752, 1.414, 2.435], [5.423, 9.204, 4.864], [9.598, 10.252, 8.402], [1.946, 3.59, 3.15], [4.26, 6.674, 7.42], [4.469, 10.183, 10.153]]}}, "notes_on_the_results": {"known_limit": "Over the 6 cells of amorphous Al₃₅Si₂₈B₁₉Zr₁₈ oxynitride with 45% N, 4 of the 47 B atoms have only two neighbours. The learned potential's fast quench often leaves such atoms, so boron's coordination here, and the properties that depend on it, needn't be a real glass's."}, "run_times": ["melt and quench on the learned potential PET-MAD-S 1.6 (with VASP's single points, to correct its pressure), 6 runs (99 to 101 atoms): 5,174 to 5,869 s each on 4 vCPUs (AMD EPYC).", "r²SCAN+rVV10 relaxation in VASP, 6 runs (99 to 101 atoms): 263 to 433 s each on 16 vCPUs (AMD EPYC).", "r²SCAN response to a field in VASP, 4 runs (99 to 101 atoms): 1,044 to 1,193 s each on 16 vCPUs (AMD EPYC).", "r²SCAN+rVV10 force constants in VASP, 4 runs (99 to 101 atoms): 344 to 571 s each on 16 vCPUs (AMD EPYC, Intel Xeon).", "r²SCAN+rVV10 elastic constants in VASP, 6 runs (99 to 101 atoms): 516 to 1,030 s each on 16 vCPUs (AMD EPYC, Intel Xeon).", "HSE06 levels in VASP, 4 runs (99 to 101 atoms): 144 to 157 s each on 16 vCPUs (AMD EPYC).", "r²SCAN optical spectrum in VASP, 4 runs (99 to 101 atoms): 405 to 787 s each on 16 vCPUs (AMD EPYC, Intel Xeon)."]}